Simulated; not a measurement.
{"formula": "NaLiBa2Cl6", "space_group": "P2_1/c", "property": "band gap", "method": {"name": "HSE06, without phonons or spin–orbit coupling, but for the values that name the coupling", "program": "dft"}, "values": {"band_gap_eV": 7.06, "gap_type": "direct", "valence_top_at": "Γ", "conduction_bottom_at": "Γ", "least_direct_gap_eV": 7.06, "band_gap_with_spin_orbit_eV": 7.04}, "structure": {"cell": {"a": 6.729, "b": 7.693, "c": 11.922, "beta": 124.36}, "sites": [["Na", "2a", 0, 0, 0], ["Li", "2d", 0.5, 0, 0.5], ["Ba", "4e", 0.2839, 0.0982, 0.75], ["Cl", "4e", 0.1665, 0.0187, 0.2607], ["Cl", "4e", 0.2304, 0.6818, 0.0481], ["Cl", "4e", 0.3805, 0.1926, 0.0507]], "relaxed_in": "r²SCAN+rVV10", "starting_structure": "a calculated one from the Alexandria database"}, "ground_state": {"method": "r²SCAN+rVV10", "program": "dft", "energy_above_hull_meV_per_atom": 20, "band_gap_eV": 6.35, "magnetic_order": "none"}, "notes_on_the_results": {"notes": ["The gap with spin–orbit coupling is HSE06's, less the 0.02 eV that the coupling takes from the gap in r²SCAN on this structure."], "on_the_method": {"known_error": "In our tests on 19 halides to which it gave over 6 eV, HSE06 was 2 eV narrower than the measured gap on average."}}, "run_times": {"this_property": ["HSE06 single point with band energies (20 atoms, 12 k-points, bands at 7 k-points): 30 s on 16 vCPUs (Intel Xeon).", "r²SCAN single point (20 atoms, 24 k-points): 16 s on 4 vCPUs (Intel Xeon).", "r²SCAN single point (20 atoms, 72 k-points): 11 s on 16 vCPUs (Intel Xeon).", "r²SCAN single point with band energies, 2 runs (20 atoms, 24 k-points): 10 s (bands at 15 k-points) and 28 s (bands at 70 k-points) on 16 vCPUs (Intel Xeon).", "r²SCAN+SOC single point with band energies (20 atoms, 24 k-points, with a search for the band edges over many further k-points): 37 s on 16 vCPUs (Intel Xeon).", "Together these used 32 vCPU-minutes.", "Of these, the runs added for a study of the band edges with spin–orbit coupling (methods run: r²SCAN, r²SCAN+SOC) used 24 vCPU-minutes.", "A calculation may also rest on runs that weren't added for it."]}}